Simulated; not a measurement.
{"film": "amorphous In–Zn oxide (In:Zn = 1:5)", "defect": "one H in an oxygen vacancy", "method": "Plane-wave PAW DFT in VASP 6.6.1, with the potentials In_d, Ga_d_GW, Zn, O and H, at 450 eV, in a periodic amorphous cell of about 72 metal atoms, made self-consistent at the one k-point (¼, ¼, ¼). Each run begins with a rough one in PBEsol, which in a charged cell gives a BRMIX warning, as it starts from neutral atoms. Every run is a single point at a structure that r²SCAN relaxed in our DFT code, in a cell that a learned potential had quenched. A defect's structure is a minimum from a search about one site. It needn't be the lowest there, nor its charge the stable one. The cell has one defect for about 100 O, and a uniform background cancels any charge. Its O are matched to the perfect film's by the least movement, which also names any vacant site, and a distance from the defect is from the nearest of that site and its H. r²SCAN and LAK are meta-GGAs, and HSE06 is a screened hybrid. A shift is a core electron's binding energy, as XPS sees it, less its element's mean in the perfect cell. An initial-state shift has no hole, and is that of the depth of r²SCAN's 1s level, for the metals too. A shift with the hole comes from the cost in total energy of taking an electron from one atom's O 1s, In 3d, Ga 2p or Zn 2p shell and out of the cell, while the valence electrons relax, without spin, and the atoms and the other core electrons are held. That cost less the 1s level's depth is set against its mean over eight O, or two atoms of that metal, drawn at random from the perfect cell, and the difference is added to the initial-state shift. A defect's cell is aligned with the perfect one on the levels of the half of the atoms that lie furthest from the defect. The atoms described are any hydroxyl's O, the nearest metal to any H on metal and, where electrons are trapped, the nearby metal or pair of metals whose spheres gain most s electrons in r²SCAN. Beside an H, those must also match the metals that hold the electrons in our DFT code. If that leaves no O or no metal, the most changed one is added, which is that within 4 Å whose 1s level the defect moves most, up or down. In, Ga and Zn count as bonded to O within 2.65, 2.35 and 2.5 Å, and to H within 2.45, 2.2 and 2.25, and H to O within 1.3.", "film's_making": "The film is modelled by 6 cubic, periodic and stoichiometric cells of 150 atoms, with no surface and no hydrogen of their own. A learned potential cooled each from a melt, at 30 K/ps from 1,900 to 700 K, at no pressure. Most compositions were cooled more slowly, but those like this one then tend to crystallise. 2 more of this film's cells were dropped for beginning to crystallise. r²SCAN relaxed the cells to zero pressure, though a cube keeps a shear stress of about 1 GPa, and aged them: it put a vacancy (neutral, and +2) or a proton at each O, or a hydride beside each metal atom, relaxed, undid that and relaxed again, and kept any form that was over 0.04 eV lower with no O–O or metal–metal bond. A wider search can still find lower ones. A sputtered or ALD film isn't made so, and its structure may differ.", "known_errors": "An initial-state shift can have the wrong sign beside a defect: in our first 450 or so defects, r²SCAN's hole added 0.4 to 1.0 eV at a hydroxyl, and took 0.3 to 1.0 eV from a metal with trapped electrons, 0.2 ± 0.1 from a hydride's metal and 0.1 ± 0.2 from an O beside a vacancy. Beside a charged defect that was alone, with no free carriers, the shifts would be roughly 0.2 eV higher for each positive charge and lower for each negative one, which can be 100% of them, and that isn't added. The few drawn atoms leave the zero of the shifts with a hole unsure by about 0.04 eV, or 8% of a shift of 0.5 eV. In five defects' cells, a cutoff of 600 eV or four k-points moved r²SCAN's shifts by at most 0.01 eV, or 2% of their mean size. Between gases, such shifts were within about 5% of those of PySCF with all electrons, though each metal had only two or three gases. No larger cell was tried, and no second code has repeated a film.", "lab_check": "Against hydroxyls' measured O 1s shifts in eight crystalline hydroxides and oxyhydroxides, r²SCAN's were 14% (0.16 eV) off on average, mostly too small, which passes our bar of 25%. LAK's and HSE06's were 12% off. In amorphous InGaZnO₄, ZnGa₂O₄ and ZnAl₂O₄, seven separations of O 1s from a metal's line, less the same in that metal's own oxide, were 92% (0.23 eV) off in r²SCAN, which misses that bar, though the sources themselves scatter by 0.1 to 0.3 eV. The shifts of metal–metal bonds in GaSe and InSe had the right sign and were 33% too small, but are too few for a test. No shift at a vacancy or a hydride was checked.", "series": "XPS shifts: single H atoms in oxygen vacancies in amorphous In–Zn oxide (In:Zn = 1:5)", "cell": {"name": "cell 6, site 99", "atoms_with_no_defect": "In12 Zn60 O78", "side_Å": 12.22, "film's_density_g/cm³": 5.92}, "charge": "+1", "hydrogen_is": "H on metal", "metals_about_the_vacant_site_in_the_perfect_film": "InZn3", "atoms_within_4_Å_of_the_defect_or_described_below,_by_their_numbers_in_this_cell,_xyz_in_Å": "the vacant site: -0.88 0.10 -0.71; H 149: 0.00 0.00 0.00; Zn 55: 0.85 -1.19 -0.66; Zn 22: 0.52 1.60 -0.40; O 106: -1.27 2.32 -0.61; O 129: -0.30 -1.55 -2.25; Zn 16: -2.28 -1.41 -1.90; In 10: -2.99 1.22 -0.48; O 145: 0.86 1.86 1.49; Zn 33: -1.01 1.54 2.13; O 98: -2.59 0.52 1.50; O 124: 2.57 -0.39 -1.56; Zn 36: 1.05 -0.15 -3.06; O 104: -3.05 -2.06 -0.26; O 148: 1.83 -2.61 0.14; O 108: -3.80 0.13 -2.08; Zn 54: 2.35 0.82 2.14; O 130: 0.39 1.67 -3.36; O 77: -0.67 -2.47 2.26; Zn 26: -1.06 3.12 -2.34; Zn 19: 1.29 -2.49 2.05; O 134: 1.98 2.59 -1.28; O 88: 1.80 -0.85 2.93; In 7: -2.67 -1.84 1.97; O 96: 3.70 0.50 0.78; O 137: -2.36 2.40 -3.54; O 114: -2.59 -1.68 -3.81", "atoms": [{"line": "O 1s of atom 130", "is": "the most changed O within 4 Å", "neighbours_(and_how_many_O_each_metal_has)": "Zn at 1.95 Å (4 O), Zn at 1.95 Å (4 O), Zn at 2.03 Å (5 O), Zn at 2.29 Å (4 O)", "from_the_defect_Å": 3.33, "in_the_perfect_film": "Zn at 1.88 Å (4 O), Zn at 1.90 Å (4 O), Zn at 1.94 Å (4 O)", "moved_from_there_Å": 0.68, "initial-state_shift_in_r²SCAN_eV": 0.14, "of_which_the_change_from_the_perfect_film_eV": 0.82, "shift_with_the_hole_eV": {"r²SCAN": 0.05, "LAK": 0.06, "HSE06": 0.05}}, {"line": "Zn 2p of atom 55", "is": "the nearest metal to an H on metal", "neighbours": "O at 1.90, 1.99 and 2.10 Å; H at 1.61 Å; nearest metal Zn at 2.63 Å", "from_the_defect_Å": 1.61, "in_the_perfect_film": "O at 1.89, 1.96 and 1.97 Å; nearest metal Zn at 2.74 Å", "moved_from_there_Å": 1.1, "initial-state_shift_in_r²SCAN_eV": 0.72, "of_which_the_change_from_the_perfect_film_eV": -0.17, "shift_with_the_hole_eV": {"r²SCAN": 0.29, "LAK": 0.26, "HSE06": 0.3}}], "other_atoms_within_4_Å": {"columns": "the atom (and its neighbours), its distance from the defect in Å, its initial-state shift in r²SCAN, and the change in that from the perfect film, in eV", "rows": ["Zn 22 (3 O and 1 H, was 4 O) 1.73 0.47 0.42", "O 106 (InZn2, was InZn3) 2.26 0.01 0.05", "O 129 (Zn4) 2.33 0.37 0.07", "Zn 16 (4 O, was 5 O) 2.38 0.73 0.41", "In 10 (4 O, was 5 O) 2.40 0.59 0.53", "O 145 (InZn3) 2.54 -0.09 -0.09", "Zn 33 (4 O) 2.82 0.06 -0.03", "O 98 (In2Zn2) 2.83 0.76 0.22", "O 124 (In2Zn3, was In2Zn) 3.03 -0.06 0.22", "Zn 36 (4 O, was 3 O) 3.05 0.57 -0.07", "O 104 (InZn3) 3.10 0.22 0.17", "O 148 (InZn3) 3.19 0.13 -0.13", "O 108 (In2Zn2) 3.23 0.80 0.67", "Zn 54 (4 O) 3.29 -0.28 0.02", "O 77 (InZn3) 3.41 0.06 -0.15", "Zn 26 (4 O) 3.44 0.13 0.41", "Zn 19 (4 O) 3.47 -0.52 -0.41", "O 134 (InZn3) 3.50 0.70 0.24", "O 88 (Zn4) 3.54 -0.07 -0.13", "In 7 (6 O) 3.76 0.27 0.20", "O 96 (In2Zn2) 3.81 0.39 0.17", "O 137 (InZn3) 3.94 -0.39 0.25", "O 114 (In2Zn2) 3.96 0.25 0.46"]}, "initial-state_shifts_in_r²SCAN_of_the_cell's_77_O": {"mean_change_from_the_perfect_film_of_the_15_within_4_Å_eV": 0.19, "greatest_eV": {"here": 0.8, "at_the_same_sites_in_the_perfect_film": 0.56}, "number_over_+0.8_eV": {"here": 1, "at_the_same_sites_in_the_perfect_film": 0}}, "rough_addition_to_the_shifts_beside_the_defect_if_it_were_alone,_with_no_background_or_free_carriers,_as_a_point_charge_in_the_film's_calculated_static_permittivity_eV": 0.23, "mean_seconds_for_one_hole_on_16_vCPUs,_with_the_last_two_starting_from_r²SCAN's_orbitals": {"the start in PBEsol": 180, "r²SCAN": 272, "LAK": 500, "HSE06": 2213}, "run_times": ["r²SCAN ground state, with core levels and field gradients, in VASP, 2 runs (150 atoms): 439 to 516 s each on 16 vCPUs (AMD EPYC).", "single points with a core hole in r²SCAN, then LAK, then HSE06, in VASP, 2 runs (150 atoms): 2,658 to 3,675 s each on 16 vCPUs (AMD EPYC).", "LAK ground state, with core levels and field gradients, in VASP (150 atoms): 407 s on 16 vCPUs (Intel Xeon).", "HSE06 ground state, with core levels and field gradients, in VASP (150 atoms): 1,606 s on 16 vCPUs (AMD EPYC)."]}